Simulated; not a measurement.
{"formula": "C6H10N4O8S2Zn", "space_group": "P-1", "property": "band gap", "method": {"name": "HSE06, without phonons or spin–orbit coupling, but for the values that name the coupling", "program": "dft"}, "notes": ["HSE06's band edges were sought on its k-mesh, at points where the ground state's bands lie at or near their edges, and where its own levels pointed to a narrower gap. So a place that symmetry doesn't fix is usually taken from those bands, and is only rough.", "Coordinates of k are in the reciprocal axes of the conventional cell."], "values": {"band_gap_eV": 6.19, "gap_type": "indirect", "valence_top_at": "near k = (0.14, 0.34, 0.18)", "conduction_bottom_at": "zone-boundary point k = (0.5, 0.5, 0)", "least_direct_gap_eV": 6.22, "least_direct_gap_at": "zone-boundary point k = (0.5, 0.5, 0)", "band_gap_with_spin_orbit_eV": 6.19}, "structure": {"cell": {"a": 7.04, "b": 7.286, "c": 7.344, "alpha": 61.26, "beta": 67.01, "gamma": 71.6}, "sites": [["Zn", "1a", 0, 0, 0], ["C", "2i", 0.1872, 0.8226, 0.6466], ["C", "2i", 0.2852, 0.8785, 0.4246], ["C", "2i", 0.3196, 0.085, 0.341], ["O", "2i", 0.0502, 0.3111, 0.8734], ["O", "2i", 0.194, 0.5762, 0.4044], ["O", "2i", 0.2922, 0.8866, 0.0702], ["O", "2i", 0.444, 0.3674, 0.7607], ["N", "2i", 0.1631, 0.9837, 0.6958], ["N", "2i", 0.2461, 0.1402, 0.5082], ["H", "2i", -0.0037, 0.3979, 0.7488], ["H", "2i", 0.1323, 0.6773, 0.7713], ["H", "2i", 0.198, 0.3256, 0.827], ["H", "2i", 0.2405, 0.2861, 0.4995], ["H", "2i", 0.3901, 0.1909, 0.1781], ["S", "2i", 0.338, 0.7318, 0.2756]], "relaxed_in": "r²SCAN+rVV10", "starting_structure": "a measured one from the Crystallography Open Database"}, "ground_state": {"method": "r²SCAN+rVV10", "program": "dft", "energy_above_hull_meV_per_atom": 205, "band_gap_eV": 5.18, "magnetic_order": "none"}, "notes_on_the_results": {"notes": ["Spin–orbit coupling doesn't change the gap in r²SCAN on this structure, and so is taken not to change HSE06's."], "on_the_method": {"known_error": "In our tests on 19 crystals other than halides to which it gave over 6 eV, HSE06 missed the measured gap, mostly an edge of absorption, by 0.65 eV on average, and was usually too narrow."}}, "run_times": {"this_property": ["HSE06 single point with band energies (31 atoms, 3×3×3 k-mesh, bands at 10 k-points): 30 s on 16 vCPUs (AMD EPYC).", "r²SCAN single point, 2 runs (31 atoms): 7 s (36 k-points) and 14 s (150 k-points) on 16 vCPUs (AMD EPYC).", "r²SCAN single point with band energies, 3 runs (31 atoms, 36 k-points): from 7 s (bands at 15 k-points) to 15 s (bands at 156 k-points) on 16 vCPUs (AMD EPYC), summing to 33 s.", "r²SCAN+SOC single point with band energies (31 atoms, 36 k-points, with a search for the band edges over many further k-points): 19 s on 16 vCPUs (AMD EPYC).", "Together these used 27 vCPU-minutes.", "Of these, the runs added for a study of the band edges with spin–orbit coupling (methods run: r²SCAN, r²SCAN+SOC) used 19 vCPU-minutes.", "A calculation may also rest on runs that weren't added for it."]}}